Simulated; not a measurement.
{"formula": "Ni4CuAl5", "space_group": "P4/mmm", "property": "optical response and colour of a metal", "method": {"name": "r²SCAN", "program": "dft", "known_error": "In our tests on 21 metals, its reflectance near 633 nm missed the measured one by 4 percentage points in the median, but by 19 to 28 in copper, TiN and AuAl₂, and in an earlier test by 38 in VN."}, "notes": ["The spectrum is that of independent particles, without local fields or spin–orbit coupling. The free electrons' damping isn't calculated, but taken as 0.1 eV. The transitions between bands are smeared by 0.1 eV, and their lifetimes, which would smooth peaks and dips, are left out.", "A reflectance is a flat surface's at normal incidence, and the colour is that of its mirror reflection in daylight. They and ε are means over polarisations. The film is free-standing and has that mean ε, and the sunlight is AM1.5G. The sphere is far smaller than the wavelength, and a value for a range is a mean over photon energy. The dip is the lowest clear local minimum from 390 to 750 nm, and its place is only rough.", "The lowest plasmon is taken as the first energy at which ε₁ rises through zero with an ε₂ under 2, or under 5 if that zero is sharp. The strongest peak of energy loss can lie far higher. Over 8 eV ε₁ often grazes zero, so the plasmon can be many eV wide, and another zero could have counted. Its energy hasn't been tested against measurement."], "values": {"unscreened_plasma_energy_of_free_electrons_eV": 6.46, "least_unscreened_plasma_energy_over_polarisations_eV": 5.81, "polarisation_of_plasmon_and_onset": "across c", "lowest_plasmon_eV": 17.78, "interband_onset_eV": null, "reflectance_percent": {"450 nm": 53, "550 nm": 50, "633 nm": 37, "650 nm": 35}, "permittivity_at_633_nm": {"ε1": 5.5, "ε2": 11}, "dip_in_reflectance": {"wavelength_nm": 660, "reflectance_percent": 34}, "interband_ε2": {"0.5 eV": 41, "0.75 eV": 12, "1 eV": 6.7, "1.25 eV": 7.5, "1.5 eV": 7.3, "2 eV": 12, "3 eV": 9.5, "5 eV": 9.1}, "colour_CIELAB": {"L*": 75, "a*": -9, "b*": -4, "C*": 10}, "sunlight_absorbed_by_an_opaque_piece_percent": 37, "daylight_through_a_10_nm_film_percent": 26, "width_of_hyperbolic_range_eV": 0.0, "absorption_of_a_small_sphere_in_water_um2_per_um3": {"400 to 700 nm": 19, "700 to 1350 nm": 9.3}, "mean_interband_ε2_from_800_to_2500_nm": 11}, "structure": {"cell": {"a": 2.877, "c": 14.444}, "sites": [["Ni", "2g", 0, 0, 0.2034], ["Ni", "2g", 0, 0, 0.4012], ["Cu", "1a", 0, 0, 0], ["Al", "1d", 0.5, 0.5, 0.5], ["Al", "2h", 0.5, 0.5, 0.1074], ["Al", "2h", 0.5, 0.5, 0.3033]], "relaxed_in": "r²SCAN", "starting_structure": "a calculated one from the Alexandria database"}, "ground_state": {"method": "r²SCAN", "program": "dft", "energy_above_hull_meV_per_atom": 9, "magnetic_order": "none"}, "notes_on_the_results": {"notes": ["The free electrons' plasma energy is 6.46 eV (6.8 across c and 5.8 along c). The plasmon is given for light polarised across c, where the crystal conducts best. That polarisation's ε₁ first rises through zero at 1.81 eV, but with an ε₂ of 7.5 that is too damped to count as a plasmon. The lowest zero that is sharp, or has little loss, is the plasmon at 17.78 eV.", "Up to 8 eV, the mean ε₂ of the transitions between bands has local peaks of 20 at 2.4 eV and 11 at 4.6 eV. For light polarised across c, the ε₂ of the transitions between bands is already over 1 at 0.3 eV, the lowest energy that is looked at, so no onset is given. A clear window, in which it stays under 1 just above the plasmon, is looked for only where the plasmon lies under 5 eV.", "Between 0.5 and 5 eV, a small sphere of it in water absorbs with its most prominent peak at 1.72 eV, where its cross-section for each volume is 24 μm² per μm³ and ε is −2.9 + 7.5i for the polarisation that absorbs most. By 5 eV that cross-section has risen further, to 51. The sphere's plasmon needs ε₁ near −3.5 and a small ε₂.", "From 4.70 eV to 5.02 eV, ε₁ is negative for one polarisation and positive for another, and that is the widest of several such stretches. But to count as hyperbolic it has to be larger in size than ε₂ in both, and no such range is 0.05 eV wide. Within that stretch it comes nearest at 4.96 eV, where ε is −0.19 + 9.3i across c and 0.18 + 9.1i along c."]}, "run_times": {"this_property": ["r²SCAN single point with independent-particle optics (10 atoms, 484 k-points, 242-point k-mesh for the optics, 114 bands, k·p interpolation between the k-points): 73 s on 4 vCPUs (AMD EPYC)."]}}